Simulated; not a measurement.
{"formula": "BaSn3O4", "space_group": "P-62c", "property": "Mössbauer parameters", "of": {"nucleus": "119Sn"}, "method": {"name": "r²SCAN", "program": "dft", "known_error": "In our tests its isomer shifts missed 27 measured ones by 0.12 mm/s on average, and its splittings were typically a quarter off, and too large for tin(II)."}, "notes": ["The parameters are for atoms at rest. The splitting has the sign of eQVzz, for the excited nucleus's tabulated quadrupole moment Q of −132 mb (Stone, IAEA, INDC(NDS)-0833, 2021).", "The isomer shift is against CaSnO₃ or SnO₂, from the density at the nucleus by a straight line that is fitted to measured shifts. How well it ranks similar crystals hasn't been tested.", "Spin–orbit coupling is left out, which can move the gradients at and beside Sn. In our tests it moved some heavy elements' by next to nothing, and Bi's in Bi₂Se₃ by over half.", "The remaining notes are on the crystal's structure and ground state.", "The gap in r²SCAN is typically 20 to 30% too narrow, by our tests."], "values": {"sites": {"Sn": {"isomer_shift_mm_per_s": 2.47, "quadrupole_splitting_mm_per_s": 2.31, "Vzz_1e21_V_per_m2": -27.0, "asymmetry": 0.47, "Vzz_axis": "at right angles to c"}}}, "structure": {"cell": {"a": 7.708, "c": 6.069}, "sites": [["Ba", "2c", "1/3", "2/3", 0.25], ["Sn", "6h", 0.3465, 0.1619, 0.25], ["O", "2d", "2/3", "1/3", 0.25], ["O", "6g", 0.3834, 0, 0]], "relaxed_in": "r²SCAN", "starting_structure": "a calculated one, made by putting other elements into a structure from the Materials Project or the Crystallography Open Database and relaxing it with the learned potential PET-OMat"}, "ground_state": {"method": "r²SCAN", "program": "dft", "energy_above_hull_meV_per_atom": 33, "magnetic_order": "none"}, "notes_on_the_results": {"notes": ["By Löwdin's projections, Sn's valence shell holds 1.49 s and 1.62 p electrons, of which the p orbital along the axis of Vzz holds 0.75 electrons, and the two across it 0.43 each on average. These counts move charge from anions to cations, so they compare only between sites with like neighbours, and to about 0.03 electron. They can explain a change of tens of percent in a gradient, but no smaller one. In a few test crystals an s electron was worth about +3.6 mm/s of shift, and a p electron −0.4."]}, "run_times": {"this_property": ["r²SCAN single point with electric field gradients (16 atoms, 150 k-points): 32 s on 4 vCPUs (Intel Xeon).", "r²SCAN single point (16 atoms, 150 k-points): 24 s on 4 vCPUs (AMD EPYC).", "Together these used 3.7 vCPU-minutes."]}}